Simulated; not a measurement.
{"series": "Guests put into the same voids of amorphous W₆₄B₂₀N₁₆, in which only the guest changes", "guest": "B", "host": "amorphous W₆₄B₂₀N₁₆", "what": "One extra B atom, put in turn into each cell's roomiest void and the roomiest that lies 4.5 Å or more from that, and the lowest way that was found out of the place in which it comes to rest. That can be the site of a host atom, which it has pushed away. These are single hops, often uphill or with neighbours moving too, and not a path across the film.", "method": "Plane-wave PAW DFT in our DFT code, in neutral cells at the host's own lattice, with a Gaussian smearing of 0.1 eV and no vibrational terms. r²SCAN relaxed the atoms to about 0.025 eV/Å, and ran climbing-image elastic bands to 0.06, at the one k-point (¼, ¼, ¼) and without the program's default test that a top has only one unstable direction. Its energies are single points with a search for lower electronic states, on a shifted 2×2×2 mesh, with a smooth cutoff centred on 510 eV, and are extrapolated to no smearing. PBEsol and RPBE have the same structures, scaled to the host's volume in that functional, with no relaxation or search of their own, so a very low barrier can come out negative. They start from r²SCAN's state, or for a foreign guest from V to Ni afresh, with a moment on it.", "search": "The learned potential PET-MAD-S 1.6 let the guest fall, up to six times, to any lower state that it found within 2 Å or behind a barrier under 0.3 eV. It then pulled it in up to 16 directions until it rested in a well 2 Å or more away, and relaxed up to six of those paths. r²SCAN ran up to four of the lowest. From r²SCAN's start, another learned potential then made bands to up to 32 points around the guest, and r²SCAN ran up to three of the lowest. Where r²SCAN met a lower start, both searches proposed again from there, for up to six rounds in all. r²SCAN's lowest band from the last start that moves the guest 1.8 Å or more is given, with any that ends in a well preferred.", "definitions": "The solution energy is the cell's with the guest, less the host's and that of an atom of the guest's element. Where the host relaxed to a lower state once the guest was taken out, that state is the reference (host_settled_by_eV). The barrier is the path's top over its start, and the top over the element is the sum of those two. Any settling of the glass along the path counts in its top and end. An element's reference is its crystal, relaxed in each functional: α-rhombohedral B. A rate is (kT/h) exp(−barrier/kT), with that prefactor assumed, for a guest that is already at the start. It ignores the hop back, and so is no rate of diffusion. Neighbours lie within 0.45 Å of the sum of the two covalent radii. Charges and volumes are Bader's, and are null where the program warned of unstable basins at or beside the guest, and for Be, whose charges proved erratic. Moments are Hirshfeld's, and in a host that is otherwise no magnet a small one on the cell alone may be an artefact. atoms_near lists those within 3.6 Å of the guest, by their x, y and z from it in Å. band is at the one k-point, and gives each image's distance of the guest from its start in Å, and its energy in eV. Of the other bands, an unfinished one was usually stopped as too high, so its top is no saddle, and one to no well ends under 0.05 eV below its top. band's_warnings are the program's own codes. estimated_change_at_a_relaxed_volume_eV comes from the pressures and the bulk modulus, and isn't included in any value.", "lab_check": "This missed its check. It rests on three loose measurements of Cu's activation energy, with a mark of 25% on average. The last probably includes the energy of solution, and our mean top over the element is 58% under it. We found no value that we could use for amorphous Ta–N, Ta–Si–N, Ti–Si–N, W–N or a carbide. In 32 scored cases in metallic glasses the same barrier was on average 53% off, and too low in all. So these single hops' barriers and rates shouldn't be taken for those of long-range diffusion. No solution energy was checked.", "known_errors": "Sites differ, so in nitrides and carbides a case's mean solution energy has a standard error of about 0.24 eV (34% of its typical size), and its mean barrier one of 0.23 eV (18%). In other hosts those are 0.16 eV (26%) and 0.18 eV (16%). A missed path leaves a barrier too high, and a missed site leaves a solution energy too high and usually its barrier too low. A settling of the glass that no run exposed counts as binding, and leaves a solution energy too low. The later rounds of the search lowered the first round's top by over 0.1 eV in 161 of 791 voids. In 5% of hops the motion across the top is chiefly the host's, so the barrier of the guest's own step may differ. In 15 cases, a search twice as hard from another seed moved 90 solution energies by a mean of 0.24 eV (31% of their mean size): 22 down and 14 up by over 0.1 eV, and at worst by 2.0. It moved 88 barriers by a mean of 0.29 eV (22% of their mean size): 22 down and 24 up by over 0.1 eV, and at worst by 2.5. It moved those 15 cases' mean barriers by a mean of 0.16 eV (12% of their mean size). Going from the one k-point to the mesh moved 1309 barriers of voids and vacancies by a mean of 0.05 eV (5% of their mean size), and a 3×3×3 mesh then moved 16 voids' barriers by a mean of 0.02 eV (1% of their mean size). VASP's r²SCAN, on the same structures, differed from 23 barriers by a mean of 0.005 eV (0.5% of their mean size). The test of a top's order left 13 voids' barriers unchanged, 12 of them in metallic glasses. Three more, in trial cells of nitrides, gave no comparison, as the repeat found a lower start. No larger cell was tried.", "the_host": {"cells": "3 periodic cells with no surface, chosen from four or five for a low energy and no strong Bragg peak, though so small a cell can be partly ordered or demixed. Learned potentials quenched them from the melt (NEP89, under 1 GPa, at about 10 and 200 K/ps; PET-MAD-S 1.6 at about 400 K/ps), with springs to keep hot anions from pairing. The learned PET-MAD-S 1.6 annealed each briefly and kept whichever of 630 or more local disturbances, swaps of unlike atoms among them, lowered it, and r²SCAN relaxed it to about zero stress. Such a glass can still settle further, and a deposited film can be more porous, less pure or crystalline.", "atoms_in_a_cell": {"B": 22, "N": 18, "W": 70}, "in_r²SCAN_without_spin": {"density_g_cm3": 16.06, "one_cell's_rough_bulk_modulus_GPa": 290, "states_at_the_Fermi_level_per_eV_and_atom": 0.43, "mean_Bader_charges_e": {"B": -0.95, "N": -1.54, "W": 0.7}}}, "over_the_voids": {"solution_energy_eV": {"count": 6, "mean": {"r²SCAN": -0.25, "PBEsol": -0.4, "RPBE": -0.24}, "r²SCAN's_range": [-1.36, 0.56], "r²SCAN's_standard_error": 0.29, "methods'_agreement_beyond_0.05_eV": {"on_each_member's_sign": {"agree": 6, "disagree": 0}, "on_each_pair's_order": {"agree": 14, "disagree": 0, "too_close_to_tell": 1}}}, "barrier_eV": {"count": 6, "mean": {"r²SCAN": 1.31, "PBEsol": 1.27, "RPBE": 1.27}, "r²SCAN's_range": [1.75], "r²SCAN's_standard_error": 0.15, "methods'_agreement_beyond_0.05_eV": {"on_each_member's_sign": {"agree": 6, "disagree": 0}, "on_each_pair's_order": {"agree": 11, "disagree": 2, "too_close_to_tell": 2}}}, "top_over_the_element_eV": {"count": 6, "mean": {"r²SCAN": 1.07, "PBEsol": 0.87, "RPBE": 1.03}, "r²SCAN's_range": [0.39, 1.59], "r²SCAN's_standard_error": 0.18, "methods'_agreement_beyond_0.05_eV": {"on_each_member's_sign": {"agree": 6, "disagree": 0}, "on_each_pair's_order": {"agree": 14}}}}, "voids": [{"cell": 1, "doubts": ["Some of these results are doubtful; see the notes after them."], "solution_energy_eV": {"r²SCAN": -0.52, "PBEsol": -0.63, "RPBE": -0.46}, "barrier_eV": {"r²SCAN": 1.73, "PBEsol": 1.86, "RPBE": 1.6}, "top_over_the_element_eV": {"r²SCAN": 1.22, "PBEsol": 1.23, "RPBE": 1.14}, "end_over_start_eV": {"r²SCAN": 0.48, "PBEsol": 0.61, "RPBE": 0.46}, "log10_of_the_hop's_rate_per_s": {"100 °C": {"r²SCAN": -10.5, "PBEsol": -12.3, "RPBE": -8.8, "spread": 3.5}, "400 °C": {"r²SCAN": 0.2, "PBEsol": -0.8, "RPBE": 1.1, "spread": 1.9}}, "host_settled_by_eV": {"r²SCAN": 0.67}, "in_r²SCAN": {"start's_distance_from_the_void_Å": 0.8, "at_the_start": {"neighbours": {"W": {"count": 7, "shortest_Å": 2.14, "mean_Å": 2.44}}, "charge_e": -0.95, "volume_Å³": 10.8, "moment_μB": 0.0, "atoms_near": "W 0.15 -1.23 -1.74; W 0.59 1.97 -0.88; W 0.68 0.87 1.96; W 0.56 -1.88 1.28; W 2.52 -0.57 -0.12; W -1.81 0.67 -1.82; N -0.46 -0.72 2.57; W -1.78 -2.28 0.02; N 2.44 1.21 -1.06; W -1.85 2.35 0.26; B 0.36 -3.15 -0.62; N 2.18 -1.21 -2.12; N -2.91 -1.12 1.16; N -2.10 1.59 2.03; N -3.29 0.90 -0.43; B -0.03 1.69 -3.03"}, "host_atoms_displaced_over_1_Å_at_the_start": {"B": 1, "N": 3}, "rise_in_the_cell's_pressure_on_insertion_GPa": 0.55, "estimated_change_at_a_relaxed_volume_eV": {"solution_energy": -0.02, "barrier": -0.07}, "at_the_top": {"neighbours": {"W": {"count": 6, "shortest_Å": 2.04, "mean_Å": 2.31}}, "charge_e": -0.84, "volume_Å³": 9.3, "moment_μB": 0.0, "atoms_near": "W -1.23 1.06 1.24; W 1.34 -1.08 -1.10; W -0.89 -1.90 0.56; W 1.30 1.78 -0.03; N 0.98 0.83 -1.97; B 1.49 0.69 1.92; W -0.86 1.75 -1.75; W 1.38 -1.51 1.92; N -2.01 -0.85 1.79; W -1.18 -1.34 -2.56; W 3.37 -0.04 0.27; N 0.86 -1.68 -2.97"}, "moving_most_across_the_top": "the guest", "at_the_end": {"neighbours": {"B": {"count": 1, "shortest_Å": 1.7, "mean_Å": 1.7}, "W": {"count": 6, "shortest_Å": 2.12, "mean_Å": 2.28}}, "charge_e": -0.85, "volume_Å³": 8.4, "moment_μB": 0.0}, "jump_Å": 2.48, "neighbours_left_behind": 4, "other_atoms_that_moved_over_1_Å": [], "band": [[0.0, 0.0], [0.0, 0.07], [0.1, 0.27], [0.4, 0.86], [1.1, 1.28], [1.6, 1.68], [2.3, 0.76], [2.5, 0.74], [2.5, 0.57]], "other_bands'_tops_eV": ["1.91", "1.91", "1.91", "1.91 (unfinished)", "2.13 (unfinished)", "2.14 (unfinished)"], "moved_with_spin": false, "rise_in_the_cell's_pressure_from_start_to_top_GPa": 1.29}, "notes_on_the_results": {"doubts": ["The host settled by 0.7 eV around this guest, so its cell is no longer quite the one that other guests met."]}}, {"cell": 1, "solution_energy_eV": {"r²SCAN": -0.4, "PBEsol": -0.44, "RPBE": -0.37}, "barrier_eV": {"r²SCAN": 1.37, "PBEsol": 1.23, "RPBE": 1.37}, "top_over_the_element_eV": {"r²SCAN": 0.97, "PBEsol": 0.79}, "end_over_start_eV": {"r²SCAN": 1.04, "RPBE": 0.99}, "log10_of_the_hop's_rate_per_s": {"100 °C": {"r²SCAN": -5.6, "PBEsol": -3.7, "RPBE": -5.6, "spread": 1.9}, "400 °C": {"r²SCAN": 2.9, "PBEsol": 3.9, "RPBE": 2.9, "spread": 1.0}}, "in_r²SCAN": {"start's_distance_from_the_void_Å": 2.7, "at_the_start": {"neighbours": {"B": {"count": 1, "shortest_Å": 1.7, "mean_Å": 1.7}, "W": {"count": 5, "shortest_Å": 2.12, "mean_Å": 2.21}}, "charge_e": -0.77, "volume_Å³": 8.6, "moment_μB": 0.0, "atoms_near": "B -1.45 0.68 0.58; W -0.38 -0.79 1.93; W 0.33 -1.99 -0.80; W -1.30 0.83 -1.61; W 0.72 1.94 0.90; W 1.39 0.67 -1.68; N -1.49 -1.24 -1.72; N 2.44 1.02 0.07; B -1.60 2.37 0.19; N -2.10 -1.68 1.53; W 3.10 -0.90 0.19; W 0.26 3.20 -1.38; W -1.74 1.84 2.44"}, "host_atoms_displaced_over_1_Å_at_the_start": {}, "rise_in_the_cell's_pressure_on_insertion_GPa": 1.27, "estimated_change_at_a_relaxed_volume_eV": {"solution_energy": -0.03, "barrier": 0.02}, "at_the_top": {"neighbours": {"B": {"count": 1, "shortest_Å": 1.65, "mean_Å": 1.65}, "N": {"count": 2, "shortest_Å": 1.45, "mean_Å": 1.73}, "W": {"count": 3, "shortest_Å": 2.15, "mean_Å": 2.26}}, "charge_e": 0.58, "volume_Å³": 5.8, "moment_μB": 0.0, "atoms_near": "N -0.26 -0.41 -1.37; B -0.13 1.52 0.61; N -0.88 -0.88 1.56; W 0.91 0.04 1.95; W 1.71 -1.24 -0.75; W 0.01 1.75 -1.62; N -3.07 -0.12 -0.37; W -2.39 1.97 0.03; N 0.60 -2.97 -0.76; W -1.10 -2.43 -1.66; B -0.42 3.14 0.20; W -2.45 -1.88 0.81; W -2.13 -0.13 -2.38; W 0.71 -0.21 -3.34; W 1.90 2.75 0.80; W -2.00 0.37 2.81; W 2.63 1.47 -1.88"}, "moving_most_across_the_top": "the guest", "at_the_end": {"neighbours": {"B": {"count": 1, "shortest_Å": 1.67, "mean_Å": 1.67}, "N": {"count": 2, "shortest_Å": 1.44, "mean_Å": 1.47}, "W": {"count": 5, "shortest_Å": 2.27, "mean_Å": 2.57}}, "charge_e": 1.27, "volume_Å³": 3.9, "moment_μB": 0.0}, "jump_Å": 2.02, "neighbours_left_behind": 2, "other_atoms_that_moved_over_1_Å": [], "band": [[0.0, 0.0], [0.0, 0.14], [0.6, 0.9], [1.5, 1.5], [1.9, 1.25], [2.0, 1.16], [2.0, 1.13]], "other_bands'_tops_eV": ["1.50", "1.51", "1.87 (unfinished)", "1.97 (unfinished)", "2.46 (unfinished)"], "moved_with_spin": false, "rise_in_the_cell's_pressure_from_start_to_top_GPa": -0.6}}, {"cell": 2, "solution_energy_eV": {"r²SCAN": -1.36, "PBEsol": -1.55, "RPBE": -1.34}, "barrier_eV": {"r²SCAN": 1.75, "PBEsol": 1.72, "RPBE": 1.72}, "top_over_the_element_eV": {"r²SCAN": 0.39, "PBEsol": 0.17, "RPBE": 0.38}, "end_over_start_eV": {"r²SCAN": 1.47, "PBEsol": 1.57, "RPBE": 1.33}, "log10_of_the_hop's_rate_per_s": {"100 °C": {"r²SCAN": -10.8, "PBEsol": -10.3, "RPBE": -10.4, "spread": 0.5}, "400 °C": {"r²SCAN": 0.0, "PBEsol": 0.3, "RPBE": 0.2, "spread": 0.3}}, "in_r²SCAN": {"start's_distance_from_the_void_Å": 2.3, "at_the_start": {"neighbours": {"B": {"count": 1, "shortest_Å": 1.66, "mean_Å": 1.66}, "W": {"count": 6, "shortest_Å": 2.13, "mean_Å": 2.3}}, "charge_e": -0.88, "volume_Å³": 8.8, "moment_μB": 0.0, "atoms_near": "B 1.41 -0.76 0.46; W -1.89 -0.33 -0.94; W 1.45 1.42 0.92; W -0.72 2.05 -0.61; W -0.55 -1.86 1.23; W 0.62 -1.65 -1.55; W -1.63 0.69 1.78; N 1.35 -0.01 -2.51; N 1.48 2.44 -1.16; B -0.54 2.67 1.61; N -1.32 -0.94 2.93; B -1.54 -1.89 -2.42; W 2.09 -0.79 2.62; B -3.03 -1.59 0.56; W -0.35 0.66 -3.40; N 1.54 1.20 2.90"}, "host_atoms_displaced_over_1_Å_at_the_start": {}, "rise_in_the_cell's_pressure_on_insertion_GPa": 0.54, "estimated_change_at_a_relaxed_volume_eV": {"solution_energy": -0.01, "barrier": -0.01}, "at_the_top": {"neighbours": {"N": {"count": 2, "shortest_Å": 1.48, "mean_Å": 1.66}, "W": {"count": 7, "shortest_Å": 2.28, "mean_Å": 2.54}}, "charge_e": 0.53, "volume_Å³": 6.1, "moment_μB": 0.0, "atoms_near": "N 0.71 -0.60 -1.15; N 1.10 1.46 0.32; W 0.37 0.44 2.21; W -1.14 0.00 -1.97; W -2.14 -0.91 0.56; B 0.95 -1.55 1.67; W 0.13 -2.54 -0.21; W -1.78 1.76 0.83; W 2.29 0.80 -1.38; W -0.07 2.46 -1.40; B -2.13 -2.60 -0.97; N 3.41 -0.67 -0.39; W 1.21 -1.66 -2.86; W 0.40 3.20 1.47; W 2.98 1.57 1.23"}, "moving_most_across_the_top": "the guest", "at_the_end": {"neighbours": {"N": {"count": 1, "shortest_Å": 1.43, "mean_Å": 1.43}, "W": {"count": 6, "shortest_Å": 2.14, "mean_Å": 2.35}}, "charge_e": 0.07, "volume_Å³": 7.1, "moment_μB": 0.0}, "jump_Å": 2.5, "neighbours_left_behind": 5, "other_atoms_that_moved_over_1_Å": [], "band": [[0.0, 0.0], [0.8, 0.97], [1.2, 1.02], [1.3, 1.12], [1.7, 1.68], [2.3, 1.56], [2.5, 1.41]], "other_bands'_tops_eV": ["1.68", "1.89", "2.32 (unfinished)", "2.34 (unfinished)", "2.55 (unfinished)"], "moved_with_spin": false, "rise_in_the_cell's_pressure_from_start_to_top_GPa": 0.24}}, {"cell": 2, "solution_energy_eV": {"r²SCAN": -0.21, "PBEsol": -0.41, "RPBE": -0.35}, "end_over_start_eV": {"PBEsol": 0.76, "RPBE": 1.05}, "log10_of_the_hop's_rate_per_s": {"100 °C": {"r²SCAN": -0.7, "PBEsol": 1.5, "RPBE": -1.8, "spread": 3.3}, "400 °C": {"r²SCAN": 5.6, "PBEsol": 6.8, "RPBE": 5.0, "spread": 1.8}}, "in_r²SCAN": {"start's_distance_from_the_void_Å": 1.5, "at_the_start": {"neighbours": {"B": {"count": 2, "shortest_Å": 1.7, "mean_Å": 1.82}, "W": {"count": 6, "shortest_Å": 2.23, "mean_Å": 2.34}}, "charge_e": -0.77, "volume_Å³": 8.1, "moment_μB": 0.0, "atoms_near": "B -0.05 -1.62 -0.50; B 1.54 1.16 -0.21; W 1.85 -1.03 0.69; W -0.66 2.04 -0.64; W 0.19 1.17 1.90; W -2.18 -0.79 -0.61; W -0.56 -1.45 1.83; W 1.51 -0.39 -1.97; N -2.38 1.05 0.05; W -0.69 -1.78 -2.75; W -2.73 0.09 2.02; W -0.86 0.86 -3.33"}, "host_atoms_displaced_over_1_Å_at_the_start": {}, "rise_in_the_cell's_pressure_on_insertion_GPa": 1.33, "estimated_change_at_a_relaxed_volume_eV": {"solution_energy": -0.03, "barrier": 0.03}, "at_the_top": {"neighbours": {"B": {"count": 2, "shortest_Å": 1.78, "mean_Å": 1.81}, "W": {"count": 5, "shortest_Å": 2.2, "mean_Å": 2.35}}, "charge_e": -0.76, "volume_Å³": 8.6, "moment_μB": 0.0, "atoms_near": "B 0.64 -1.02 1.31; B -1.64 0.28 -0.80; W -1.68 -0.68 1.24; W 0.06 1.34 -1.75; W 2.22 0.26 -0.16; W 0.86 -2.02 -0.82; N -1.23 1.28 2.00; W 0.30 2.48 1.18; W -1.52 -1.53 -2.07; W -2.30 2.12 0.10; B 2.53 1.68 1.61; W -0.38 -3.06 1.59; N 2.93 -1.41 -1.30; W 1.79 -0.55 -2.97"}, "moving_most_across_the_top": "the guest", "at_the_end": {"neighbours": {"B": {"count": 2, "shortest_Å": 1.76, "mean_Å": 1.78}, "W": {"count": 5, "shortest_Å": 2.29, "mean_Å": 2.36}}, "charge_e": -0.64, "volume_Å³": 8.8, "moment_μB": 0.0}, "jump_Å": 2.6, "neighbours_left_behind": 5, "other_atoms_that_moved_over_1_Å": ["W 1.6"], "band": [[0.0, 0.0], [0.4, 0.37], [1.0, 0.4], [1.4, 0.5], [1.7, 0.42], [1.8, 0.27], [1.9, 0.21], [1.9, 0.82], [2.1, 1.08], [2.4, 1.0], [2.6, 0.92]], "other_bands'_tops_eV": ["1.37", "1.40", "1.51 (unfinished)", "1.81 (unfinished)", "1.82 (unfinished)", "2.22 (unfinished)"], "moved_with_spin": false, "rise_in_the_cell's_pressure_from_start_to_top_GPa": -1.11}}, {"cell": 3, "solution_energy_eV": {"r²SCAN": 0.56, "PBEsol": 0.41, "RPBE": 0.59}, "barrier_eV": {"r²SCAN": 1.03, "PBEsol": 1.1, "RPBE": 0.94}, "top_over_the_element_eV": {"r²SCAN": 1.59, "PBEsol": 1.51, "RPBE": 1.53}, "end_over_start_eV": {"r²SCAN": 0.51, "PBEsol": 0.59, "RPBE": 0.52}, "log10_of_the_hop's_rate_per_s": {"100 °C": {"r²SCAN": -1.0, "PBEsol": -2.0, "RPBE": 0.2, "spread": 2.2}, "400 °C": {"r²SCAN": 5.4, "PBEsol": 4.9, "RPBE": 6.1, "spread": 1.2}}, "in_r²SCAN": {"start's_distance_from_the_void_Å": 1.1, "at_the_start": {"neighbours": {"B": {"count": 1, "shortest_Å": 1.73, "mean_Å": 1.73}, "N": {"count": 1, "shortest_Å": 1.49, "mean_Å": 1.49}, "W": {"count": 5, "shortest_Å": 2.3, "mean_Å": 2.4}}, "charge_e": 0.24, "volume_Å³": 6.4, "moment_μB": 0.0, "atoms_near": "N 0.82 -0.19 -1.23; B -1.55 -0.35 0.69; W 0.70 1.21 1.82; W 0.13 -1.75 1.51; W 1.30 1.82 -0.63; W 2.21 -0.87 0.17; N -0.51 1.76 -1.77; N 0.19 -2.57 -0.56; W -1.60 2.16 0.02; N -2.09 -0.51 -1.96; W -1.65 -2.26 -1.15; B -2.80 0.60 1.35; B 1.93 -0.63 2.44; W 1.25 -1.90 -2.37; W 1.00 0.94 -3.12; W -1.77 -0.24 3.04; B 0.45 -0.20 3.53"}, "host_atoms_displaced_over_1_Å_at_the_start": {}, "rise_in_the_cell's_pressure_on_insertion_GPa": 0.4, "estimated_change_at_a_relaxed_volume_eV": {"solution_energy": 0.0, "barrier": -0.03}, "at_the_top": {"neighbours": {"B": {"count": 3, "shortest_Å": 1.66, "mean_Å": 1.91}, "W": {"count": 4, "shortest_Å": 2.06, "mean_Å": 2.27}}, "charge_e": -0.48, "volume_Å³": 8.0, "moment_μB": 0.0}, "moving_most_across_the_top": "the guest", "at_the_end": {"neighbours": {"B": {"count": 3, "shortest_Å": 1.72, "mean_Å": 1.77}, "W": {"count": 5, "shortest_Å": 2.1, "mean_Å": 2.21}}, "charge_e": -0.93, "volume_Å³": 7.1, "moment_μB": 0.0}, "jump_Å": 2.84, "neighbours_left_behind": 4, "other_atoms_that_moved_over_1_Å": [], "band": [[0.0, 0.0], [0.2, 0.57], [0.6, 0.25], [0.8, 0.15], [1.2, 0.11], [1.6, 0.43], [2.1, 1.04], [2.6, 0.73], [2.8, 0.6], [2.8, 0.56], [2.8, 0.4]], "other_bands'_tops_eV": ["1.04", "1.55", "1.30 (unfinished)", "1.54 (unfinished)", "1.54 (unfinished)", "1.57 (unfinished)"], "moved_with_spin": false, "rise_in_the_cell's_pressure_from_start_to_top_GPa": 1.16}}, {"cell": 3, "solution_energy_eV": {"r²SCAN": 0.45, "PBEsol": 0.22, "RPBE": 0.48}, "barrier_eV": {"PBEsol": 0.88, "RPBE": 0.91}, "top_over_the_element_eV": {"r²SCAN": 1.44, "PBEsol": 1.1, "RPBE": 1.39}, "end_over_start_eV": {"r²SCAN": 0.75, "PBEsol": 0.82, "RPBE": 0.67}, "log10_of_the_hop's_rate_per_s": {"100 °C": {"r²SCAN": -0.6, "PBEsol": 1.0, "RPBE": 0.6, "spread": 1.6}, "400 °C": {"r²SCAN": 5.7, "PBEsol": 6.6, "RPBE": 6.3, "spread": 0.9}}, "in_r²SCAN": {"start's_distance_from_the_void_Å": 2.7, "at_the_start": {"neighbours": {"B": {"count": 1, "shortest_Å": 1.73, "mean_Å": 1.73}, "N": {"count": 2, "shortest_Å": 1.5, "mean_Å": 1.52}, "W": {"count": 7, "shortest_Å": 2.4, "mean_Å": 2.57}}, "charge_e": 0.99, "volume_Å³": 4.6, "moment_μB": 0.0}, "host_atoms_displaced_over_1_Å_at_the_start": {}, "rise_in_the_cell's_pressure_on_insertion_GPa": 0.41, "estimated_change_at_a_relaxed_volume_eV": {"solution_energy": 0.0, "barrier": 0.0}, "at_the_top": {"neighbours": {"N": {"count": 2, "shortest_Å": 1.51, "mean_Å": 1.54}, "W": {"count": 5, "shortest_Å": 2.41, "mean_Å": 2.49}}, "charge_e": 1.05, "volume_Å³": 5.0, "moment_μB": 0.0, "atoms_near": "N -0.13 -1.23 -0.85; N -0.86 -0.15 1.30; B 1.69 -1.12 1.28; W -0.42 -2.17 0.97; N -0.51 2.23 0.80; W 2.28 -0.34 -0.79; W 0.04 -0.01 -2.49; W 1.08 2.21 -0.59; W -1.57 1.80 -1.00; B 0.62 2.05 1.79; W 0.31 -0.34 3.06; W -2.15 -1.93 -1.27; W -1.84 1.55 2.15; W 2.52 0.93 1.82; N -3.03 1.43 0.30; W 0.76 -2.92 -1.63; N 2.89 1.53 -1.34"}, "moving_most_across_the_top": "the guest", "at_the_end": {"neighbours": {"B": {"count": 1, "shortest_Å": 1.79, "mean_Å": 1.79}, "N": {"count": 1, "shortest_Å": 1.44, "mean_Å": 1.44}, "W": {"count": 5, "shortest_Å": 2.05, "mean_Å": 2.43}}, "charge_e": 0.34, "volume_Å³": 6.6, "moment_μB": 0.0}, "jump_Å": 2.99, "neighbours_left_behind": 9, "other_atoms_that_moved_over_1_Å": [], "band": [[0.0, 0.0], [0.4, 0.44], [0.7, 0.54], [1.3, 0.49], [1.6, 0.26], [1.9, 0.86], [2.4, 0.93], [2.5, 0.72], [2.7, 0.85], [3.0, 0.64]], "other_bands'_tops_eV": ["0.93", "1.23 (unfinished)", "1.24 (unfinished)", "1.24 (unfinished)", "1.30 (unfinished)"], "moved_with_spin": false, "rise_in_the_cell's_pressure_from_start_to_top_GPa": 0.16}}], "run_times": ["a search for paths on the learned potential PET-MAD-S 1.6 (111 atoms): 4,946 s on 16 vCPUs (AMD EPYC).", "r²SCAN relaxations and elastic bands in our DFT code, for a guest in a void, 17 runs (111 atoms): 52 to 128 s each on one H100.", "searches for saddles and their ends with a learned potential, and not DFT, 8 runs (111 atoms): 101 to 172 s each on one shared H100.", "a search for paths on the learned potential PET-MAD-S 1.6, 3 runs (111 atoms): 1,883 to 2,307 s each on 4 vCPUs (AMD EPYC).", "searches for lower electronic states, and single points in r²SCAN, PBEsol and RPBE, in our DFT code, 7 runs (110 to 111 atoms): 30 to 90 s each on one H100.", "r²SCAN relaxation of an element's crystal in our DFT code (12 atoms): 8 s on 8 vCPUs (AMD EPYC).", "PBEsol relaxation of an element's crystal in our DFT code (12 atoms): 7 s on 8 vCPUs (AMD EPYC).", "RPBE relaxation of an element's crystal in our DFT code (12 atoms): 7 s on 8 vCPUs (AMD EPYC).", "searches for lower electronic states, and single points in r²SCAN, PBEsol and RPBE, in our DFT code, 3 runs (110 atoms): 34 to 39 s each on one H200."]}